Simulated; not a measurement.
{"property": "the formation energy and dipole of a step, from a vicinal face", "crystal": "bcc Ta", "terrace": "(110)", "step": "the step along [1-10]", "vicinal_face": "(5 5 -2)", "PBEsol_sizes_ang": {"terraces' width": 8.21, "step's period": 4.64, "step's height": 2.32}, "series": ["The step along [1-10] on Ta(110), by the terraces' width", "The step along [1-10] between (110) terraces, on the (5 5 -2) faces of bcc crystals, by the crystal"], "method": "Plane-wave PAW DFT in VASP 6.6.1, in r²SCAN+rVV10, PBEsol, RPBE and LDA, with the dataset Ta_pv (made for PBE), a cutoff of 400 eV and 0.3 eV of first-order Methfessel–Paxton smearing, from which the energies are extrapolated to none. In rVV10, b is 11.95. PBEsol relaxed the atoms, keeping their symmetry, until no force passed 0.007 eV/Å, with rough real-space projectors and 20 k-points in the whole zone. Each method's energy is a single point on that structure, stretched to the method's own bulk lattice, on 96 k-points in PBEsol and as dense a mesh in the others. Each slab's energy includes a small correction for the truncation of its Ewald sum. The runs have no spin. There is no spin–orbit, zero-point or thermal term. No reconstruction was tried, though some real faces and edges have one.", "definitions": "A vicinal face is a regular staircase of terraces and steps, each one layer high. The step's energy is the face's energy less that of its terraces, for each period or length of step, so it includes the steps' interaction at this spacing. The terraces' part is read from a straight line through the energies of relaxed flat slabs of 3 to 11 layers, whose single points have 1392 k-points, at as many Ta atoms for the area projected on the terrace. That fit, and the mean that gives the terrace's work function, weight the thicker slabs more. The dipole is the fall in the work function from the flat terrace's, times the face's area for each period of step and the vacuum's permittivity, and is positive with its positive end outward. Each slab was cut from the bulk crystal with a centre of inversion, so that its two faces are alike, and no atom is held. Lengths are in Å, and atoms are listed from the outermost in. Neighbours are those within 3.41 Å as cut. An atom's move and the mean change in its distances to them are from the slab as cut. Its d centre is the mean energy of its filled d states, relative to the Fermi level.", "known_errors": "This method missed our check against 13 measured step energies, some of which are free energies at high temperature. r²SCAN+rVV10's median error was 17% (PBEsol 11%, LDA 14%, RPBE 41%), within our mark of 20%, but only 61% of clearly different pairs came in the right order, where we asked for 80%. Its eight values on Cu, Ag, Pt and Pb were all within 20%, and two on TiN(100) within 31%. On Nb(110) it was five times the measured value, whose surface probably held oxygen. Its dipoles were 28% under the measured one on Cu(111), and 76% under on Pt(111). In PBEsol tests, steps' energies on Cu(111), Cu(100), Ru(0001), Mo(110) and Ir(111) stayed within ±1.5% in slabs 16 to 24 Å thick. Al's were up to 17% higher at 18 Å than at 24 Å with a denser k-mesh and wider smearing, and their dipoles were up to 3.5 times as large, or of the other sign. From 24 to 36 Å, four of Al's then stayed within ±3%, though their dipoles still moved by 10 to 28%. One on Ir(110) varied by ±9% from 18 to 30 Å, one on Pb(100) by ±10% from 18 to 24 Å, and one on Pb(111) by ±13% from 18 to 36 Å. On wide terraces of Cu and Ag, a k-mesh 1.7 times as dense each way moved them by 1 to 3%. Relaxing in each method moved those on Cu, Ru, Mo and TiN(100) by at most 0.5%. None of 13 steps found a lower structure when shaken in a cell twice as long.", "step_energy_meV_per_period": {"r²SCAN+rVV10": 959, "PBEsol": 921, "RPBE": 810, "LDA": 924}, "step_energy_meV_per_ang": {"r²SCAN+rVV10": 205.3, "PBEsol": 198.5, "RPBE": 171.4, "LDA": 200.4}, "agreement": "The methods agree on its sign, and their range is 17% of their mean.", "changes_in_PBEsol's_energy_per_period_in_numerical_checks": {"a slab about 13 Å thick in place of 18": "+22 meV (2%)", "a k-mesh about 1.25 times as coarse each way": "-3 meV (0%)", "the two flat slabs of the nearest thicknesses in place of the line through all": "+12 meV (1%)"}, "trial_with_spin": "In r²SCAN+rVV10, on the relaxation's k-mesh and begun with 1 μB on each transition-metal atom, the thinner slab kept up to 0.24 μB on an atom, and changed in energy by -3 meV for each period of step, with its terrace and all that lies beneath.", "vicinal_face's_surface_energy_J_per_m2": {"r²SCAN+rVV10": 3.088, "PBEsol": 2.866, "RPBE": 2.455, "LDA": 2.926}, "vicinal_face's_work_function_eV": {"r²SCAN+rVV10": 4.35, "PBEsol": 4.32, "RPBE": 4.08, "LDA": 4.5}, "step_dipole_debye_per_period": {"r²SCAN+rVV10": 0.649, "PBEsol": 0.558, "RPBE": 0.592, "LDA": 0.508}, "change_in_PBEsol's_dipole_on_the_thinner_slab": "+0.017 debye (3%)", "in_PBEsol": {"missing_neighbours_per_period_beyond_the_terraces'": 4.0, "estimate_from_the_terrace's_energy_and_square_roots_of_neighbour_counts_meV_per_period": 1405, "fall_in_the_step's_energy_by_relaxation_meV_per_period": 433, "slab": {"face": "(5 5 -2)", "atoms": {"Ta": 39}, "thickness_in_the_terrace's_layers": 7.8, "cell_ang": [[4.642, 0.0, 0.0], [0.0, 8.528, 0.0], [0.0, 0.0, 29.0]], "upper_face's_atoms_that_lack_neighbours": ["Ta at 2.32 4.32 22.66; 7 neighbours; moved by +0.00 -0.10 -0.32; bonds -4.9%; d centre -1.44 eV", "Ta at 0.00 2.77 22.39; 9 neighbours; moved by +0.00 -0.07 -0.15; bonds -2.1%; d centre -1.55 eV", "Ta at 2.32 1.32 22.00; 10 neighbours; moved by +0.00 +0.06 -0.09; bonds -1.7%; d centre -1.59 eV", "Ta at 0.00 8.22 21.54; 10 neighbours; moved by +0.00 +0.01 -0.10; bonds -1.5%; d centre -1.55 eV", "Ta at 2.32 6.71 21.19; 11 neighbours; moved by +0.00 +0.08 -0.01; bonds -0.7%; d centre -1.58 eV", "Ta at 0.00 5.10 20.88; 13 neighbours; moved by +0.00 +0.05 +0.12; bonds -0.3%; d centre -1.77 eV"]}}, "terrace's_surface_energy_J_per_m2": {"r²SCAN+rVV10": 2.811, "PBEsol": 2.591, "RPBE": 2.223, "LDA": 2.647}, "terrace's_work_function_eV": {"r²SCAN+rVV10": 4.96, "PBEsol": 4.85, "RPBE": 4.62, "LDA": 4.99}, "bulk_lattices_ang": {"r²SCAN+rVV10": {"a": 3.303}, "PBEsol": {"a": 3.282}, "RPBE": {"a": 3.339}, "LDA": {"a": 3.259}}, "doubts": ["Some of these results are doubtful; see the notes after them."], "notes_on_the_results": {"doubts": ["In r²SCAN+rVV10, spin lowers the thinner slab by 3 meV for each period of step, so that method's values, which are without spin, aren't of its lowest state. The other methods weren't tried with spin."]}, "run_times": ["r²SCAN+rVV10 fit of a bulk lattice, in VASP (1 atoms): 131 s on 16 vCPUs (AMD EPYC).", "PBEsol fit of a bulk lattice, in VASP (1 atoms): 31 s on 16 vCPUs (AMD EPYC).", "RPBE fit of a bulk lattice, in VASP (1 atoms): 37 s on 16 vCPUs (AMD EPYC).", "LDA fit of a bulk lattice, in VASP (1 atoms): 33 s on 16 vCPUs (AMD EPYC).", "PBEsol relaxation of a slab, in VASP (39 atoms): 1,220 s on 32 vCPUs (AMD EPYC).", "r²SCAN+rVV10 single point of a slab, in VASP (39 atoms): 4,365 s on 32 vCPUs (AMD EPYC).", "PBEsol relaxation of a slab, in VASP, 10 runs (3 to 28 atoms): 57 to 1,126 s each on 16 vCPUs (AMD EPYC, Intel Xeon).", "r²SCAN+rVV10 single point of a slab, in VASP, 11 runs (3 to 28 atoms): 240 to 3,270 s each on 16 vCPUs (AMD EPYC, Intel Xeon).", "PBEsol single point of a slab, in VASP, 2 runs (39 atoms): 797 to 984 s each on 32 vCPUs (AMD EPYC, Intel Xeon).", "PBEsol single point of a slab, in VASP, 10 runs (3 to 28 atoms): 73 to 1,228 s each on 16 vCPUs (AMD EPYC, Intel Xeon).", "RPBE single point of a slab, in VASP (39 atoms): 1,703 s on 32 vCPUs (AMD EPYC).", "RPBE single point of a slab, in VASP, 9 runs (3 to 11 atoms): 98 to 1,059 s each on 16 vCPUs (AMD EPYC, Intel Xeon).", "LDA single point of a slab, in VASP (39 atoms): 1,073 s on 32 vCPUs (AMD EPYC).", "LDA single point of a slab, in VASP, 9 runs (3 to 11 atoms): 97 to 826 s each on 16 vCPUs (AMD EPYC)."]}